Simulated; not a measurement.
{"formula": "K2TlPuF6", "space_group": "P2_1/c", "property": "Bader charges", "method": {"name": "r²SCAN+U (U = 1 eV on Pu), with Bader's analysis of the density", "program": "our DFT code", "known_error": "In our tests on over 100 crystals, our DFT code's and VASP's mean charges of an element differed by 0.01 e in the median, and by about 0.3 e at most, in perchlorates, where our DFT code's match a calculation with all the electrons."}, "notes": ["A Bader charge is not an oxidation state: in a salt it's usually smaller, and in an alloy it also counts how the atoms share the space.", "Our own script averages the atoms' charges, and gives any maximum of the density on a bond between two like atoms of a non-metal or metalloid to those atoms.", "The values leave out spin–orbit coupling.", "The remaining notes are on the crystal's structure and ground state.", "With spin–orbit coupling a gap in r²SCAN+U is usually too narrow, so it needn't be nearer the real one than the gap without.", "r²SCAN+U can choose the wrong magnetic order, or give one to a crystal that really has none."], "caution": "The crystal's structure or ground state is in some doubt; see the notes after the results.", "values": {"mean_charges_e": {"K": 0.89, "Tl": 0.87, "Pu": 2.28, "F": -0.82}, "mean_basin_volumes_Å3": {"K": 20.3, "Tl": 31.7, "Pu": 19.4, "F": 18.2}}, "structure": {"cell": {"a": 6.538, "b": 6.793, "c": 10.998, "beta": 123.69}, "sites": [["K", "4e", 0.2131, 0.0456, 0.7279], ["Tl", "2a", 0, 0, 0], ["Pu", "2d", 0.5, 0, 0.5], ["F", "4e", 0.1676, 0.1612, 0.467], ["F", "4e", 0.224, 0.7385, 0.3973], ["F", "4e", 0.4173, 0.1012, 0.2793]], "relaxed_in": "r²SCAN+U (U = 1 eV on Pu)", "starting_structure": "a calculated one from the Alexandria database"}, "ground_state": {"method": "r²SCAN+U", "program": "our DFT code", "energy_above_hull_meV_per_atom": 66, "magnetic_order": "ferromagnetic", "kind_of_order_is_decided_in_this_method": false}, "notes_on_the_results": {"notes": ["The remaining notes are on the crystal's structure and ground state.", "The ground state's moments on plutonium are the spins alone, without the orbital moments that spin–orbit coupling brings. The real moments on plutonium, and their order, may be quite different, or they may vanish.", "The magnetic order is undecided, since the lowest states are too close to rank with confidence."]}, "run_times": {"this_property": ["Our DFT code, r²SCAN+U single point with Bader charges (20 atoms, 96 k-points, spin-polarised): 92 s on 16 vCPUs (Intel Xeon)."]}}